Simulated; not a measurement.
{"formula": "Cu4CdZnSn2S8", "space_group": "P-42m", "property": "Seebeck coefficient against doping and temperature", "of": {"carriers": "holes"}, "method": {"name": "Boltzmann equation at a constant relaxation time, on r²SCAN's bands with spin–orbit coupling", "program": "The DFT code and BoltzTraP2 26.3.1", "known_error": "In our tests on 18 doped crystals with gaps under 1 eV in r²SCAN, it missed 76 measured coefficients by 24 μV/K in the median, and nine in ten by under 100. Our checks add no k-points between the lines that a note describes, so a value can occasionally be off by several times what they show, above all where many bands cross near an edge, as in a supercell."}, "notes": ["The undoped values hang on the gap, and the coefficient above all on the assumption that electrons and holes have the same relaxation time. At 300 K they hold only for a perfect crystal, since a real one's defects can outnumber so few carriers.", "Each mass is that of one parabolic band with as many holes and the same conductivity or Seebeck coefficient. Those are of the holes alone, and count the undoped crystal's own among them.", "The values without an axis are for grains of all orientations side by side.", "While one sign of carrier conducts, the coefficient depends on how the relaxation time changes with energy, and not on its length. The second set of values has scattering in proportion to the density of states, which in doped crystals missed measurements by more, nearly always falling short, and sometimes had the wrong sign.", "The highest power factor is sought among the dopings of 10¹⁷ to 10²¹ per cm³ that give the coefficient the carriers' own sign, and leave the Fermi level within 0.5 eV of the gap.", "Doping only moves the Fermi level in the static crystal's bands, which is crude at 10²¹ per cm³. Phonon drag and polarons are left out, and whether the crystal can be so doped or so heated isn't calculated.", "The remaining notes are on the crystal's structure and ground state.", "r²SCAN puts Cu's and Ag's filled d levels too high, so such a compound's gap is typically 0.6 to 1.1 eV too narrow, and can close."], "caution": "Some of these results are doubtful; see the notes after them.", "structure": {"cell": {"a": 5.488, "c": 10.894}, "sites": [["Cu", "4m", 0, 0.5, 0.256], ["Cd", "1a", 0, 0, 0], ["Zn", "1b", 0.5, 0.5, 0.5], ["Sn", "1c", 0, 0, 0.5], ["Sn", "1d", 0.5, 0.5, 0], ["S", "4n", 0.2569, 0.2569, 0.142], ["S", "4n", 0.2558, 0.2558, 0.6303]], "relaxed_in": "r²SCAN", "starting_structure": "a calculated one from the Materials Project"}, "values": {"net_doping_per_cm3": [1e+18, 1e+19, 1e+20, 1e+21], "seebeck_coefficient_microvolt_per_K": {"300 K": [576, 386, 208, 69], "600 K": [null, 394, 297, 124], "900 K": [-108, null, 324, 169]}, "seebeck_coefficient_with_scattering_by_density_of_states_microvolt_per_K": {"300 K": [277, 259, 122, 36], "600 K": [-244, -303, 147, 69], "900 K": [-143, -179, -182, 83]}, "seebeck_coefficient_by_axis_microvolt_per_K": {"a": {"300 K": [571, 380, 205, 74], "600 K": [null, 405, 301, 131], "900 K": [-95, null, 334, 176]}, "c": {"300 K": [null, null, null, 55], "600 K": [null, 367, null, 105], "900 K": [-133, null, 300, 149]}}, "conductivity_over_relaxation_time_1e18_per_ohm_m_s": {"300 K": [0.029, 0.29, null, 26], "600 K": [0.2, 0.29, 2.6, 23], "900 K": [1.1, 0.85, 2.3, 20]}, "conductivity_over_relaxation_time_by_axis_1e18_per_ohm_m_s": {"a": {"300 K": [0.031, 0.31, 3.0, 27], "600 K": [0.2, 0.31, 2.7, 25], "900 K": [1.0, 0.86, 2.5, 23]}, "c": {"300 K": [null, null, null, 22], "600 K": [0.21, 0.26, null, 19], "900 K": [1.1, 0.83, 1.9, 15]}}, "undoped_seebeck_coefficient_microvolt_per_K": {"300 K": -381, "600 K": -174, "900 K": -117}, "undoped_seebeck_coefficient_with_scattering_by_density_of_states_microvolt_per_K": {"300 K": -470, "600 K": -215, "900 K": -138}, "undoped_seebeck_coefficient_by_axis_microvolt_per_K": {"a": {"300 K": -366, "600 K": -162, "900 K": -106}, "c": {"300 K": -410, "600 K": -195, "900 K": -140}}, "undoped_conductivity_over_relaxation_time_1e18_per_ohm_m_s": {"300 K": 0.0051, "600 K": 0.25, "900 K": 1.1}, "undoped_conductivity_over_relaxation_time_by_axis_1e18_per_ohm_m_s": {"a": {"300 K": 0.005, "600 K": 0.25, "900 K": 1.1}, "c": {"300 K": 0.0053, "600 K": 0.27, "900 K": 1.1}}, "undoped_carriers_of_each_sign_per_cm3": {"300 K": 1.9e+16, "600 K": 1.2e+18, "900 K": 7e+18}, "fermi_level_below_the_valence_band_top_eV": {"300 K": [-0.09, -0.03, 0.04, 0.17], "600 K": [-0.23, -0.14, -0.02, 0.15], "900 K": [-0.3, -0.26, -0.1, 0.11]}, "conductivity_mass_in_electron_masses": {"300 K": [0.98, 0.98, null, 1.1], "600 K": [1.1, 1.1, 1.1, 1.2], "900 K": [1.2, 1.2, 1.3, 1.4]}, "seebeck_mass_in_electron_masses": {"300 K": [2.0, 2.0, 2.2, 2.4], "600 K": [null, 2.3, 2.3, 2.4], "900 K": [2.4, null, 2.4, 2.4]}, "highest_power_factor_over_relaxation_time_1e10_W_per_m_K2_s": {"300 K": null, "600 K": null, "900 K": null}, "doping_at_that_power_factor_per_cm3": {"300 K": null, "600 K": null, "900 K": null}, "seebeck_coefficient_at_that_power_factor_microvolt_per_K": {"300 K": null, "600 K": null, "900 K": null}, "gap_of_these_bands_eV": 0.29}, "ground_state": {"method": "r²SCAN", "program": "dft", "energy_above_hull_meV_per_atom": 10, "magnetic_order": "none"}, "notes_on_the_results": {"notes": ["The undoped crystal's own electrons and holes change the coefficient by 10 μV/K or more up to 10¹⁹ per cm³ at 600 K and up to 10²⁰ at 900 K, and the second set's often at heavier doping and lower temperature too. Those values, of which some even have their sign reversed, hang on the gap, and on giving electrons and holes the same relaxation time. r²SCAN usually makes a gap too narrow. HSE06 gives these bands a gap of 1.13 eV.", "The bands have a gap of 0.29 eV, against a gap of 0.31 eV without spin–orbit coupling.", "Within 0.3 eV of their top, the valence bands have maxima at Γ (one valley), at Γ (one valley, 0.04 eV lower), at Γ (one valley, 0.11 eV lower) and at a point near k = (0.21, 0.03, 0.5) (4 valleys, with one spin, 0.22 eV lower). Here k is in the reciprocal axes of the conventional cell. Valleys with a barrier of under 15 meV between them count as one. Where the coupling parts the spins, a valley that is named for a point may lie beside it. Where two bands cross, the interpolation can make the crossing look like a valley.", "The sums count the calculated bands' states within 1.2 eV of the band edges, with BoltzTraP2's limit on the Fermi function's argument (fd._FD_XMAX) set to 60. For the second set, our script finds the mean squared velocity at each energy in bins of 0.005 meV, on up to eight randomly shifted k-meshes.", "BoltzTraP2 interpolated the bands from 651 k-points that symmetry leaves distinct, and misses further points near the edges by about 1 meV. The crystal's lattice planes lie up to 10.9 Å apart, so each k-point near a band edge was put on a line of 16 across the zone, at right angles to those planes. As a check, the sums were repeated with lines of half as many, and with a Fourier series that is smoother from one line to the next, and on a coarser mesh of the interpolated bands, each time with other random shifts. That changes the given tables of Seebeck coefficients and conductivities by 5% or less, with a coefficient's size taken as at least 86 μV/K and at most 500. Any that it changes by over 5%, or doesn't give, is null, as is an axis's coefficient wherever its conductivity is. So is any mass or power factor that rests on one, or itself changes by over 10%, or whose best doping isn't settled."]}, "run_times": {"this_property": ["r²SCAN+SOC single point with band energies, 7 runs (16 atoms, 64 k-points): from 52 s (bands at 24 k-points) to 7.4 min (bands at 157 k-points) on 16 vCPUs, summing to 22 min.", "BoltzTraP2, band interpolation and Boltzmann transport, 4 runs (16 atoms, 22 bands): from 31 s to 84 s (both of those: 651 irreducible k-points) on 4 vCPUs (Intel Xeon), summing to 3.4 min.", "BoltzTraP2, band interpolation and search for valleys (16 atoms, 22 bands, 188 irreducible k-points): 11 s on 4 vCPUs (AMD EPYC).", "Together these used 6.1 vCPU-hours."]}}